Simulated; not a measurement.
{"material": "bilayer Mg(OH)₂", "family": "bilayers of layered halides, oxides and other crystals", "design": {"layer": "Mg(OH)2"}, "joint": "bilayer Mg(OH)₂", "method": "Two layers in vacuum, at 0 K, with their atoms and lattice relaxed in r²SCAN+rVV10 (PAW, 500 eV, and 700 eV for the lattice). They are also pressed up to 1.2 Å closer and relaxed again, and the lower minimum is kept. Stiffnesses are those between the layers' centres of mass, with each plane of atoms free to move as a whole, and that for shear is the mean of two directions. The parted layers keep the joint's lattice. Where a crystal has two unlike gaps that alternate, only one is calculated. Band gaps are found on a k-mesh, where any spin–orbit shift is r²SCAN's, and any shift to HSE06 is interpolated from a mesh that may be coarser. Energies and forces have no spin–orbit coupling or dipole correction. No other stacking, magnetic order or charge-density wave is sought.", "check_against_measurements": {"summary": "The gap was compared with those of 43 bulk crystals (Crystallography Open Database), 36 of them with halogens outermost. On the 40 that gave a value it was 0.02 Å too wide on average, and 0.11 Å off in a change between two of them, against 1.0 Å for predicting none. Only three had gaps under 2 Å, which came out about 0.16 Å too narrow, and without them the error is 0.09 Å against 0.46. All but one had at most 8 atoms in a layer's cell, as only half of the list does. The comparison leaves out hydroxides, which are unchecked, and five layers with pnictogens outermost that had been compared earlier, one of which was 1.1 Å wider than its bulk crystal. The stiffnesses were compared with 13 crystals' each, nearly all from a bulk crystal's elastic constants or vibrations, which needn't be a bilayer's. A change in the shear stiffness was off by a factor of 2.3, against 2.7 for predicting none, and one in the normal stiffness by a factor of 2.6, which is no better than predicting none. Without that same pnictogen the factors are 1.5 and 1.9. The work of separation is unchecked.", "properties": {"gap between the layers": {"bar": "met", "least_change_taken_as_resolved": "0.35 Å"}}, "failed": {"normal stiffness": "an error in a change of 0.96 in the logarithm, against a bar of 0.25 and 0.88 for predicting no change"}}, "start": "The layers began as they lie in a measured crystal, of space group 164 (the Crystallography Open Database's entry 1000054; Neues Jahrbuch für Mineralogie. Monatshefte, page 137, 1967). Their gap began at 0.66 Å. Once relaxed, they were pressed 1.2 Å closer and relaxed again, which led to the same energy, within 0.002 J/m².", "spins": "The calculation has no spin polarisation.", "k_mesh": [20, 20], "values": {"normal_stiffness_GPa_per_nm": 171.6, "breathing_mode_per_cm": 92.0, "breathing_mode_share_of_rigid_motion": 1.0, "shear_stiffness_GPa_per_nm": 68.1, "shear_modes_per_cm": [57.8, 57.9], "gap_between_outermost_nuclei_angstrom": 0.625, "nearest_atoms": "H–H", "nearest_distance_angstrom": 1.91, "work_of_separation_J_per_m2": 0.544, "rigid_pull_angstrom_and_J_per_m2": [[-0.358, 0.1769], [-0.178, 0.0351], [0.002, 0.0], [0.182, 0.0236], [0.362, 0.0754], [0.542, 0.1373], [0.722, 0.1993], [0.902, 0.2561], [1.082, 0.3057]], "one_layer_as_it_lies_in_the_joint": {"method": "HSE06 without spin–orbit coupling", "band_gap_eV": 4.78}, "bilayer": {"method": "HSE06 without spin–orbit coupling", "band_gap_eV": 4.83}}, "structure_before_relaxing": {"lattice_angstrom": [[3.142, 0.0, 0.0], [-1.571, 2.7211, 0.0], [0.0, 0.0, 25.92]], "symbols": ["Mg", "O", "O", "H", "H", "Mg", "O", "O", "H", "H"], "positions_angstrom": [[0.0, 0.0, 10.577], [0.0, 1.814, 11.633], [1.571, 0.907, 9.521], [0.0, 1.814, 12.628], [1.571, 0.907, 8.526], [0.0, 0.0, 15.343], [0.0, 1.814, 16.399], [1.571, 0.907, 14.287], [0.0, 1.814, 17.394], [1.571, 0.907, 13.292]], "layer": [0, 0, 0, 0, 0, 1, 1, 1, 1, 1]}, "structure": {"lattice_angstrom": [[3.1309, 0.0, 0.0], [-1.5654, 2.7114, 0.0], [0.0, 0.0, 22.68]], "symbols": ["Mg", "O", "O", "H", "H", "Mg", "O", "O", "H", "H"], "positions_angstrom": [[0.0, 0.0, 9.026], [0.0, 1.808, 10.065], [1.565, 0.904, 7.998], [0.0, 1.808, 11.026], [1.565, 0.904, 7.042], [0.0, 0.0, 13.652], [0.0, 1.808, 14.68], [1.565, 0.904, 12.613], [0.0, 1.808, 15.636], [1.565, 0.904, 11.652]], "layer": [0, 0, 0, 0, 0, 1, 1, 1, 1, 1]}, "run_times": ["r²SCAN+rVV10 relaxation of the lattice in the DFT code, 2 runs (10 atoms): 48 to 54 s each on 16 vCPUs (AMD EPYC).", "r²SCAN+rVV10 relaxation (10 atoms): 9 s on 16 vCPUs (AMD EPYC).", "r²SCAN+rVV10 relaxation, 2 runs (5 atoms): 23 s each on 4 vCPUs (AMD EPYC).", "r²SCAN+rVV10 single points, 6 runs (10 atoms): 38 to 266 s each on 16 vCPUs (AMD EPYC, Intel Xeon).", "r²SCAN+rVV10 band edges, 4 runs (5 to 10 atoms): 3 to 6 s each on 16 vCPUs (AMD EPYC, Intel Xeon).", "HSE06 band edges, 2 runs (5 to 10 atoms): 10 to 14 s each on 16 vCPUs (AMD EPYC, Intel Xeon)."]}